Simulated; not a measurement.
{"formula": "Rb2CaCuF6", "space_group": "P4/mmm", "property": "band gap", "method": {"name": "HSE06, without phonons or spin–orbit coupling", "program": "dft", "known_error": "In our tests on 44 magnetic insulators of 3d metals, HSE06 missed the measured gap, mostly an edge of absorption, by 0.7 eV on average, and was usually too wide."}, "notes": ["Whether the gap is direct is judged in the zone of the magnetic cell, which is twice as large as the crystal's primitive cell and folds its bands.", "Excitations within a partly filled d shell can absorb light far below this gap.", "The remaining notes are on the crystal's structure and ground state.", "r²SCAN can choose the wrong magnetic order, or give one to a crystal that really has none."], "caution": "The crystal's structure or ground state is in some doubt; see the notes after the results.", "structure": {"cell": {"a": 5.893, "c": 4.477}, "sites": [["Rb", "2e", 0, 0.5, 0.5], ["Ca", "1a", 0, 0, 0], ["Cu", "1c", 0.5, 0.5, 0], ["F", "1b", 0, 0, 0.5], ["F", "1d", 0.5, 0.5, 0.5], ["F", "4j", 0.2664, 0.2664, 0]], "relaxed_in": "r²SCAN", "starting_structure": "a calculated one, made by putting other elements into a structure from the Materials Project or the Crystallography Open Database and relaxing it with the learned potential PET-OMat"}, "values": {"band_gap_eV": 4.16, "gap_type": "direct", "least_direct_gap_eV": 4.16, "sizes_of_the_largest_moments_within_atomic_spheres_μB": {"Cu": 0.85}}, "ground_state": {"method": "r²SCAN", "program": "dft", "energy_above_hull_meV_per_atom": 29, "band_gap_eV": 0.88, "magnetic_order": "antiferromagnetic", "kind_of_order_is_decided_in_this_method": false}, "notes_on_the_results": {"notes": ["The remaining notes are on the crystal's structure and ground state.", "The magnetic order is undecided, since the lowest states are too close to rank with confidence.", "The gap depends on the order: in r²SCAN and on the same k-points, another state, with a net moment of 1.0 μB per formula unit, has a gap that is 0.36 eV narrower."]}, "run_times": {"this_property": ["HSE06 single point with band energies (20 atoms, 36 k-points, bands at 5 k-points, spin-polarised): 1.9 min on 16 vCPUs (Intel Xeon)."]}}